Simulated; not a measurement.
{"formula": "Ge3Si", "space_group": "P-4m2", "property": "surface energy and band edges", "of": {"face": "(1 0 1)", "terminations": ["half a plane of Ge, with GeSi at 2.43 Å beneath it as cut", "half a plane of Ge, with GeSi at 0.81 Å beneath it as cut"]}, "method": {"name": "r²SCAN on a slab, with HSE06 for the band edges that are marked so", "program": "dft", "known_error": "In our tests on ten faces, ionisation energies were on average 0.4 eV off in HSE06 and 0.8 in r²SCAN, and up to 1.1 and 1.7 too low (MgO), and seven faces' affinities 0.3 and 0.4 eV off on average, and up to 0.9 and 1.2; the surface energy is untested."}, "notes": ["The band edges given are the crystal's own.", "Broken Ge–Ge and Ge–Si bonds may be left dangling, and a face that rebonds can have a far lower energy and other band edges.", "The surface stress is rough: in our test on one face of a metal, it went from 0.8 to 1.9 N/m with the mesh and the thickness.", "The cut leaves half of one plane on each side, and a face that ends in a whole plane can have very different values.", "The cut breaks 7.3 Ge–Ge (2.45 Å) and 7.3 Ge–Si (2.41 Å) bonds per nm², for the two new faces together.", "The slab's two sides differ, so its energy and stress are their means, and any pair of numbers is in the order of the terminations.", "The slab is bare and stoichiometric. A learned potential (PET-OMat) chose its cut and starting positions, from which r²SCAN relaxed it, with its middle held. A reconstruction may have been missed."], "caution": "Some of these results are doubtful; see the notes after them.", "structure": {"cell": {"a": 3.967, "c": 5.604}, "sites": [["Ge", "1a", 0, 0, 0], ["Ge", "2g", 0, 0.5, 0.2557], ["Si", "1c", 0.5, 0.5, 0.5]], "relaxed_in": "r²SCAN", "starting_structure": "an ordered model of a disordered alloy, made by putting other elements into a structure from the Materials Project or the Crystallography Open Database and relaxing it with the learned potential PET-OMat", "slab": {"atoms": 56, "thickness_A": 22.7, "surface_cell": {"a": 3.97, "b": 13.73, "gamma": 90.0}}}, "values": {"mean_surface_energy_J_per_m2": 1.32, "ionisation_energy_eV": [4.83, 4.6], "electron_affinity_eV": [4.27, 4.04], "ionisation_energy_hse06_eV": [4.96, 4.72], "electron_affinity_hse06_eV": [4.05, 3.81], "work_function_eV": [4.83, 4.6], "mean_tensile_surface_stress_averaged_over_directions_N_per_m": 0.7, "outer_atoms_move_out_from_slab_middle_A": [{"Ge": {"least": -0.54, "greatest": 0.14}}, {"Ge": -0.78}]}, "ground_state": {"method": "r²SCAN", "program": "dft", "energy_above_hull_meV_per_atom": 8, "magnetic_order": "none"}, "notes_on_the_results": {"notes": ["Relaxing forms new Ge–Si bonds of 2.43 Å in place of severed ones.", "It moves Ge atoms by up to 1.6 Å, so the values are of a face that has rearranged, and may no longer end as it was cut.", "The slab has no gap, because its faces have states of their own or charge passes between them. Moments or a larger reconstruction could open a gap and lower the energy.", "HSE06 was run on a mesh that is coarse for a slab with no gap, so its band edges are less sure.", "Another cut of this face gives 1.29 J/m², as the mean of its two sides.", "The remaining notes are on the crystal's structure and ground state.", "At its size, the gap in r²SCAN is typically 20 to 40% too narrow, by our tests, and can be under half the real one."]}, "run_times": {"this_property": ["The learned potential PET-OMat, first guess at the structure, which DFT may not use (4 atoms): 7 s on 4 vCPUs (Intel Xeon).", "The learned potential PET-OMat, screening and relaxations of candidate slabs, 3 runs (at most 128 atoms): from 49 s (1 face) to 2.4 min (12 faces) on 16 vCPUs, summing to 4.1 min.", "r²SCAN single point, 18 runs: from 8 s (8 atoms, 1,176 k-points) to 2.2 min (56 atoms, 56 k-points, cell with vacuum) on 16 vCPUs (AMD EPYC), summing to 15 min.", "r²SCAN single point, 10 runs: from 9 s (4 atoms, 360 k-points) to 40 s (8 atoms, 1,176 k-points) on 4 vCPUs, summing to 3.5 min.", "r²SCAN relaxation in a fixed cell, 12 runs (cell with vacuum): from 14 s (16 atoms, 24 k-points, 5 steps) to 2.1 min (56 atoms, 30 k-points, 7 steps) on 16 vCPUs (AMD EPYC), summing to 9.5 min.", "r²SCAN single point with band energies (32 atoms, 98 k-points, bands at 26 k-points, cell with vacuum): 83 s on 16 vCPUs (AMD EPYC).", "r²SCAN single point with band energies, 2 runs (4 atoms, bands at 1 k-point): 4 s (216 k-points) and 5 s (245 k-points) on 4 vCPUs (AMD EPYC).", "HSE06 single point with band energies (4 atoms, 245 k-points, bands at 4 k-points): 15 s on 16 vCPUs (AMD EPYC).", "HSE06 single point, 4 runs (cell with vacuum): from 2.8 min (16 atoms, 24 k-points) to 55 min (40 atoms, 12 k-points) on 16 vCPUs (AMD EPYC), summing to 71 min.", "Together these used 27 vCPU-hours.", "These runs were for 4 cuts of its faces together."]}}